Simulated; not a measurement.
{"material": "amorphous Al₆₄B₂₀Ti₁₆ oxide", "family": "silicate glasses and oxynitrides", "design": {"base": "Al", "second": "Ti", "second_percent": 16, "third": "B", "third_percent": 20, "fourth": null, "fourth_percent": 0, "nitrogen": 0}, "nominal_atomic_percent": {"Al": 24.81, "B": 7.75, "O": 61.24, "Ti": 6.2}, "method": "One cell of this glass, which learned potentials quenched from the melt and DFT then relaxed. One cell's values scatter about the glass's. Springs kept the hot anions from pairing. So fast a quench leaves more disorder than a real glass has, and the composition may really crystallise or unmix. VASP then calculated the cells in r²SCAN+rVV10 at one k-point, without spin. A cell counts as relaxed if no force is over 0.15 eV/Å. A learned potential proposes how the ions follow a strain or a field, and directions in which it slides are pinned. That can leave one cell's modulus a fifth too high. The moduli are Voigt's averages, an upper bound. Neighbours are counted within 1.32 times the cation's usual distance to its three nearest anions, and their means are over the cations. The mean bond length averages each kind of bond's median. The formation energy is from the elements' crystals and molecules, whose runs had their own cutoff and k-meshes, with no correction. The electrons' responses are plain r²SCAN's. The spectrum is of independent electrons on a finer mesh, with the empty bands raised by HSE06's shift. Tauc's line is fitted where α is 30,000 to 200,000 per cm, and no gap is given where it ends well below the cells' lowest transitions. The index is at 633 nm, from ε∞ in a finite field, with that spectrum's dispersion.", "check_against_measurements": {"summary": "Against measurements on dense films and bulk glasses of oxides and oxynitrides, this method's mean error, and its root-mean-square error in a change, were: density 1% low and 5% (45 cases); Young's modulus 18% low and 21% (29 cases); index 1% high and 3% (34 cases); dielectric constant κ 3% low and 37% (76 cases); Tauc gap 13% low and 23% (31 cases, and 1 with no value). Over amorphous materials of all sorts, they were 1% high and 2% for 50 bond lengths, and 1% high and 13% for 53 coordination numbers. No formation energy or thermal conductivity was compared.", "properties": {"density": {"bar": "met", "least_change_taken_as_resolved": "12%"}, "Young's modulus": {"bar": "missed, with an error in a change of 21% (23% among films), against a bar of 11% and 64% for predicting no change", "least_change_taken_as_resolved": "26%"}, "refractive index": {"bar": "missed, with an error in a change of 4.1% among films, against a bar of 3.5% and 19% for predicting no change", "least_change_taken_as_resolved": "7%"}, "dielectric constant κ": {"bar": "missed, with an error in a change of 37% (45% among films), against a bar of 15% and 90% for predicting no change", "least_change_taken_as_resolved": "57%"}, "Tauc gap": {"bar": "missed, with an error in a change of 23%, against a bar of 9% and 39% for predicting no change", "least_change_taken_as_resolved": "26%"}, "mean bond length": {"bar": "missed, with an error in a change of 2.7% among films, against a bar of 2% and 22% for predicting no change", "least_change_taken_as_resolved": "4%"}, "mean coordination number": {"bar": "missed, with an error in a change of 13% (15% among films), against a bar of 10% and 69% for predicting no change", "least_change_taken_as_resolved": "17%"}}}, "atoms_in_the_cell": {"Al": 24, "B": 8, "O": 60, "Ti": 6}, "density_g_per_cm3": 2.997, "youngs_modulus_gpa": 120.286, "mean_coordination": 4.5, "mean_bond_length_angstrom": 1.783, "formation_energy_ev_per_atom": -3.092, "static_dielectric_constant": 9.031, "refractive_index": 1.73, "tauc_gap_ev": 4.505, "bulk_modulus_gpa": 103.466, "shear_modulus_gpa": 46.043, "electronic_dielectric_constant": 2.923, "hse06_gap_between_levels_at_gamma_ev": 4.62, "failures": [], "structure_from_the_learned_potential": {"cubic_cell_side_angstrom": 10.297, "positions_angstrom": {"Al": [[6.53, 6.394, 4.834], [4.0, 2.078, 3.907], [8.097, 8.989, 3.287], [5.495, 0.788, 6.101], [8.355, 4.579, 9.663], [1.043, 4.232, 0.559], [8.163, 1.28, 4.399], [6.106, 1.085, 2.027], [5.577, 5.294, 7.915], [6.535, 3.62, 5.151], [9.306, 2.479, 6.511], [7.386, 6.891, 0.939], [8.911, 1.032, 9.376], [3.818, 9.903, 1.509], [6.191, 4.575, 2.044], [2.541, 0.454, 6.041], [8.397, 2.407, 1.301], [3.938, 8.379, 4.863], [3.531, 3.435, 9.993], [8.885, 7.691, 5.871], [7.223, 9.497, 0.301], [1.61, 3.376, 5.16], [0.749, 4.23, 8.056], [7.808, 10.013, 7.194]], "B": [[4.885, 3.128, 7.506], [5.146, 7.442, 2.643], [8.598, 5.33, 6.863], [4.42, 6.963, 7.088], [10.104, 10.094, 5.311], [3.568, 3.839, 2.003], [10.105, 2.946, 2.853], [1.098, 7.071, 1.182]], "O": [[3.214, 9.72, 10.11], [0.603, 3.411, 3.779], [9.08, 6.563, 7.376], [7.311, 8.203, 6.927], [0.702, 8.443, 7.995], [9.345, 9.355, 6.271], [4.369, 8.357, 2.11], [4.229, 1.85, 9.877], [1.243, 9.841, 5.296], [3.459, 7.685, 6.452], [3.749, 3.695, 3.31], [7.803, 7.627, 4.399], [7.195, 0.252, 3.194], [6.463, 7.855, 9.992], [6.314, 4.828, 3.871], [0.49, 7.683, 2.227], [8.613, 1.34, 7.677], [1.909, 3.69, 9.294], [1.293, 5.892, 7.64], [5.663, 10.261, 0.702], [4.579, 4.285, 1.137], [5.848, 3.816, 6.799], [2.192, 9.889, 2.391], [4.439, 1.909, 7.207], [2.27, 4.985, 5.366], [8.423, 2.835, 9.848], [9.097, 4.173, 7.393], [7.138, 0.364, 5.674], [2.454, 7.74, 4.219], [8.169, 0.721, 0.715], [4.518, 3.957, 8.555], [8.883, 7.088, 9.869], [9.681, 9.558, 3.883], [0.778, 3.027, 6.708], [5.42, 6.309, 6.331], [7.739, 5.416, 5.836], [2.666, 1.947, 5.071], [4.398, 1.019, 2.561], [2.621, 0.178, 7.802], [9.053, 2.057, 2.97], [6.711, 2.77, 1.918], [1.235, 7.808, 10.276], [5.932, 6.51, 2.007], [5.23, 7.459, 4.06], [2.51, 3.36, 1.284], [1.486, 5.799, 1.185], [8.094, 9.559, 8.985], [0.117, 6.969, 5.239], [0.333, 0.531, 9.584], [4.482, 6.634, 8.372], [8.058, 2.848, 5.266], [10.081, 3.357, 1.509], [5.763, 10.284, 7.795], [7.628, 5.102, 0.975], [9.757, 1.162, 5.309], [7.117, 5.513, 8.693], [5.498, 2.163, 4.815], [10.127, 4.908, 9.556], [7.871, 8.428, 1.666], [4.123, 10.074, 5.368]], "Ti": [[1.192, 8.883, 3.399], [4.292, 0.451, 8.851], [7.557, 7.506, 8.59], [1.513, 9.597, 9.209], [0.26, 6.945, 8.861], [1.743, 6.601, 5.788]]}}, "structure_relaxed_by_dft": {"cubic_cell_side_angstrom": 10.316, "positions_angstrom": {"Al": [[6.541, 6.399, 4.847], [4.013, 2.082, 3.925], [8.112, 9.006, 3.295], [5.509, 0.773, 6.114], [8.367, 4.578, 9.68], [1.028, 4.251, 0.553], [8.19, 1.274, 4.412], [6.12, 1.091, 2.053], [5.591, 5.304, 7.93], [6.556, 3.625, 5.165], [9.333, 2.484, 6.522], [7.407, 6.9, 0.943], [8.938, 1.027, 9.404], [3.849, 9.933, 1.508], [6.214, 4.579, 2.048], [2.549, 0.443, 6.05], [8.423, 2.407, 1.306], [3.93, 8.387, 4.834], [3.531, 3.446, 10.005], [8.889, 7.701, 5.888], [7.242, 9.521, 0.317], [1.62, 3.376, 5.167], [0.745, 4.247, 8.062], [7.846, 10.039, 7.208]], "B": [[4.897, 3.128, 7.523], [5.161, 7.454, 2.651], [8.607, 5.336, 6.879], [4.412, 6.962, 7.088], [10.126, 10.107, 5.322], [3.577, 3.853, 2.012], [10.121, 2.956, 2.865], [1.051, 7.109, 1.182]], "O": [[3.234, 9.735, 10.126], [0.61, 3.415, 3.791], [9.093, 6.574, 7.39], [7.341, 8.226, 6.956], [0.708, 8.475, 8.01], [9.368, 9.363, 6.285], [4.393, 8.401, 2.156], [4.225, 1.852, 9.903], [1.251, 9.85, 5.305], [3.454, 7.67, 6.42], [3.74, 3.691, 3.325], [7.806, 7.651, 4.418], [7.211, 0.253, 3.211], [6.49, 7.871, 10.015], [6.333, 4.829, 3.875], [0.451, 7.755, 2.217], [8.661, 1.338, 7.7], [1.905, 3.712, 9.3], [1.287, 5.911, 7.632], [5.685, 10.285, 0.727], [4.606, 4.286, 1.151], [5.853, 3.826, 6.805], [2.215, 9.918, 2.388], [4.461, 1.9, 7.227], [2.271, 4.993, 5.369], [8.444, 2.832, 9.868], [9.122, 4.177, 7.395], [7.163, 0.369, 5.697], [2.432, 7.759, 4.196], [8.205, 0.714, 0.725], [4.529, 3.961, 8.574], [8.913, 7.109, 9.897], [9.686, 9.589, 3.894], [0.785, 3.04, 6.716], [5.454, 6.329, 6.355], [7.75, 5.419, 5.845], [2.676, 1.944, 5.088], [4.413, 1.03, 2.577], [2.629, 0.171, 7.812], [9.062, 2.068, 2.988], [6.734, 2.772, 1.921], [1.233, 7.833, 10.284], [5.943, 6.523, 2.001], [5.228, 7.436, 4.074], [2.512, 3.408, 1.274], [1.397, 5.822, 1.206], [8.109, 9.583, 9.005], [0.095, 6.971, 5.252], [0.342, 0.521, 9.629], [4.457, 6.626, 8.377], [8.074, 2.844, 5.287], [10.096, 3.358, 1.51], [5.768, 10.29, 7.815], [7.647, 5.114, 0.973], [9.785, 1.164, 5.329], [7.14, 5.514, 8.708], [5.512, 2.163, 4.833], [10.133, 4.921, 9.559], [7.877, 8.443, 1.676], [4.131, 10.077, 5.379]], "Ti": [[1.192, 8.93, 3.388], [4.296, 0.457, 8.857], [7.593, 7.546, 8.621], [1.528, 9.618, 9.233], [0.274, 6.97, 8.854], [1.733, 6.614, 5.764]]}}, "run_times": ["melt and quench on the learned potential PET-MAD-S 1.6 (with VASP's single points, to correct its pressure), 6 runs (98 atoms): 6,697 to 7,111 s each on 4 vCPUs (AMD EPYC).", "r²SCAN+rVV10 relaxation in VASP, 6 runs (98 atoms): 319 to 469 s each on 16 vCPUs (AMD EPYC).", "r²SCAN response to a field in VASP, 4 runs (98 atoms): 936 to 1,199 s each on 16 vCPUs (AMD EPYC, Intel Xeon).", "r²SCAN+rVV10 force constants in VASP, 4 runs (98 atoms): 413 to 609 s each on 16 vCPUs (AMD EPYC, Intel Xeon).", "r²SCAN+rVV10 elastic constants in VASP, 6 runs (98 atoms): 689 to 1,585 s each on 16 vCPUs (AMD EPYC, Intel Xeon).", "HSE06 levels in VASP, 4 runs (98 atoms): 119 to 144 s each on 16 vCPUs (AMD EPYC).", "r²SCAN optical spectrum in VASP, 4 runs (98 atoms): 456 to 688 s each on 16 vCPUs (AMD EPYC, Intel Xeon)."]}